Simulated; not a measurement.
{"series": "recombinative desorption, as the reaction changes (crystal: GaN; face: (10-10); cover of the other sites: none; site: two bonded surface atoms; strain: strained by −1.5% in its plane)", "what_changes": "the reaction", "about": "These values are gathered from the members' own records, and the series may have further members that aren't given here. A pair of members is compared in the methods that have both. The methods disagree on it if two put it in opposite orders, each by more than any stated margin, and it's otherwise too close to tell if one is within that margin. Signs are counted likewise. A percentage is null where the mean size is within the margin. Agreement between methods doesn't show that they're right.", "quantities": [{"quantity": "the barrier from the lowest earlier minimum on the surface to the saddle, in eV", "methods_and_checks": ["Plane-wave PAW DFT on slabs in the DFT code, with no zero-point terms. A learned potential proposed the structures, r²SCAN+rVV10 converged them, and any other method is a single point on those. This sort of step missed our check against measurements. Against 6 measured barriers to the desorption of H₂ from Si, Ge and diamond, and of HCl and HBr from Ge, with zero-point terms added and the lowest of our mechanisms for each, r²SCAN+rVV10 was off by 0.33 eV on average (15% of their mean size), and too high in 4. On the same structures the error was 0.34 eV (15%) in HSE06-D3(BJ), 0.43 eV (19%) in rev-vdW-DF2, 0.49 eV (21%) in RPBE. Of 8 differences over 0.3 eV between those cases, r²SCAN+rVV10 had the right sign in 8, and was off by 0.63 eV (39%) on average. Most of the references rest on desorption peaks with an assumed prefactor, and are uncertain by about 15%. The largest misses, on diamond, are each for one mechanism. RPBE has no dispersion term, so can put a state that dispersion binds, as it does a large adsorbed molecule, far too high. The methods' agreement is therefore also counted without it."], "members": [{"member": "CH₃* + H* → CH₄(g), at two bonded surface atoms (Ga–CH₃ and N–H)", "r²SCAN+rVV10": 2.43, "HSE06-D3(BJ)": 2.48, "rev-vdW-DF2": 2.37, "RPBE": 2.39, "ωB97M-V": 2.64}, {"member": "H* + H* → H₂(g), at two bonded surface atoms (Ga–H and N–H)", "r²SCAN+rVV10": 2.53, "HSE06-D3(BJ)": 2.58, "rev-vdW-DF2": 2.44, "RPBE": 2.45, "ωB97M-V": 2.73}], "agreement": {"margin": 0.03, "all methods but RPBE": {"on_each_member's_sign": {"agree": 2, "disagree": 0}, "on_each_pair's_order": {"agree": 1, "disagree": 0}}, "all methods": {"on_each_member's_sign": {"agree": 2, "disagree": 0}, "on_each_pair's_order": {"agree": 1, "disagree": 0}}, "HSE06-D3(BJ) against r²SCAN+rVV10": {"on_each_member's_sign": {"agree": 2, "disagree": 0}, "on_each_pair's_order": {"agree": 1, "disagree": 0}, "mean_difference": 0.05, "mean_absolute_difference_as_percent_of_the_mean_size": 2.0, "mean_absolute_difference_in_changes_between_members_as_percent_of_their_mean_size": 0.0}, "rev-vdW-DF2 against r²SCAN+rVV10": {"on_each_member's_sign": {"agree": 2, "disagree": 0}, "on_each_pair's_order": {"agree": 1, "disagree": 0}, "mean_difference": -0.075, "mean_absolute_difference_as_percent_of_the_mean_size": 3.0, "mean_absolute_difference_in_changes_between_members_as_percent_of_their_mean_size": 30.0}, "ωB97M-V against r²SCAN+rVV10": {"on_each_member's_sign": {"agree": 2, "disagree": 0}, "on_each_pair's_order": {"agree": 1, "disagree": 0}, "mean_difference": 0.205, "mean_absolute_difference_as_percent_of_the_mean_size": 8.3, "mean_absolute_difference_in_changes_between_members_as_percent_of_their_mean_size": 10.0}, "RPBE against r²SCAN+rVV10": {"on_each_member's_sign": {"agree": 2, "disagree": 0}, "on_each_pair's_order": {"agree": 1, "disagree": 0}, "mean_difference": -0.06, "mean_absolute_difference_as_percent_of_the_mean_size": 2.4, "mean_absolute_difference_in_changes_between_members_as_percent_of_their_mean_size": 40.0}}}, {"quantity": "the largest rise on the whole way from the reactants to the products, any desorption included, in eV", "methods_and_checks": ["Plane-wave PAW DFT on slabs in the DFT code, with no zero-point terms. A learned potential proposed the structures, r²SCAN+rVV10 converged them, and any other method is a single point on those. This sort of step missed our check against measurements. Against 6 measured barriers to the desorption of H₂ from Si, Ge and diamond, and of HCl and HBr from Ge, with zero-point terms added and the lowest of our mechanisms for each, r²SCAN+rVV10 was off by 0.33 eV on average (15% of their mean size), and too high in 4. On the same structures the error was 0.34 eV (15%) in HSE06-D3(BJ), 0.43 eV (19%) in rev-vdW-DF2, 0.49 eV (21%) in RPBE. Of 8 differences over 0.3 eV between those cases, r²SCAN+rVV10 had the right sign in 8, and was off by 0.63 eV (39%) on average. Most of the references rest on desorption peaks with an assumed prefactor, and are uncertain by about 15%. The largest misses, on diamond, are each for one mechanism. RPBE has no dispersion term, so can put a state that dispersion binds, as it does a large adsorbed molecule, far too high. The methods' agreement is therefore also counted without it."], "members": [{"member": "CH₃* + H* → CH₄(g), at two bonded surface atoms (Ga–CH₃ and N–H)", "r²SCAN+rVV10": 2.43, "HSE06-D3(BJ)": 2.48, "rev-vdW-DF2": 2.37, "RPBE": 2.39, "ωB97M-V": 2.64}, {"member": "H* + H* → H₂(g), at two bonded surface atoms (Ga–H and N–H)", "r²SCAN+rVV10": 2.53, "HSE06-D3(BJ)": 2.58, "rev-vdW-DF2": 2.44, "RPBE": 2.45, "ωB97M-V": 2.73}], "agreement": {"margin": 0.03, "all methods but RPBE": {"on_each_member's_sign": {"agree": 2, "disagree": 0}, "on_each_pair's_order": {"agree": 1, "disagree": 0}}, "all methods": {"on_each_member's_sign": {"agree": 2, "disagree": 0}, "on_each_pair's_order": {"agree": 1, "disagree": 0}}, "HSE06-D3(BJ) against r²SCAN+rVV10": {"on_each_member's_sign": {"agree": 2, "disagree": 0}, "on_each_pair's_order": {"agree": 1, "disagree": 0}, "mean_difference": 0.05, "mean_absolute_difference_as_percent_of_the_mean_size": 2.0, "mean_absolute_difference_in_changes_between_members_as_percent_of_their_mean_size": 0.0}, "rev-vdW-DF2 against r²SCAN+rVV10": {"on_each_member's_sign": {"agree": 2, "disagree": 0}, "on_each_pair's_order": {"agree": 1, "disagree": 0}, "mean_difference": -0.075, "mean_absolute_difference_as_percent_of_the_mean_size": 3.0, "mean_absolute_difference_in_changes_between_members_as_percent_of_their_mean_size": 30.0}, "ωB97M-V against r²SCAN+rVV10": {"on_each_member's_sign": {"agree": 2, "disagree": 0}, "on_each_pair's_order": {"agree": 1, "disagree": 0}, "mean_difference": 0.205, "mean_absolute_difference_as_percent_of_the_mean_size": 8.3, "mean_absolute_difference_in_changes_between_members_as_percent_of_their_mean_size": 10.0}, "RPBE against r²SCAN+rVV10": {"on_each_member's_sign": {"agree": 2, "disagree": 0}, "on_each_pair's_order": {"agree": 1, "disagree": 0}, "mean_difference": -0.06, "mean_absolute_difference_as_percent_of_the_mean_size": 2.4, "mean_absolute_difference_in_changes_between_members_as_percent_of_their_mean_size": 40.0}}}, {"quantity": "the reaction energy, in eV", "methods_and_checks": ["Plane-wave PAW DFT on slabs in the DFT code, with no zero-point terms. A learned potential proposed the structures, r²SCAN+rVV10 converged them, and any other method is a single point on those. This sort of step missed our check against measurements. Against 6 measured barriers to the desorption of H₂ from Si, Ge and diamond, and of HCl and HBr from Ge, with zero-point terms added and the lowest of our mechanisms for each, r²SCAN+rVV10 was off by 0.33 eV on average (15% of their mean size), and too high in 4. On the same structures the error was 0.34 eV (15%) in HSE06-D3(BJ), 0.43 eV (19%) in rev-vdW-DF2, 0.49 eV (21%) in RPBE. Of 8 differences over 0.3 eV between those cases, r²SCAN+rVV10 had the right sign in 8, and was off by 0.63 eV (39%) on average. Most of the references rest on desorption peaks with an assumed prefactor, and are uncertain by about 15%. The largest misses, on diamond, are each for one mechanism. RPBE has no dispersion term, so can put a state that dispersion binds, as it does a large adsorbed molecule, far too high. The methods' agreement is therefore also counted without it."], "members": [{"member": "CH₃* + H* → CH₄(g), at two bonded surface atoms (Ga–CH₃ and N–H)", "r²SCAN+rVV10": 1.7, "HSE06-D3(BJ)": 1.79, "rev-vdW-DF2": 1.53, "RPBE": 1.13, "ωB97M-V": 1.79}, {"member": "H* + H* → H₂(g), at two bonded surface atoms (Ga–H and N–H)", "r²SCAN+rVV10": 1.98, "HSE06-D3(BJ)": 2.06, "rev-vdW-DF2": 1.78, "RPBE": 1.6, "ωB97M-V": 2.07}], "agreement": {"margin": 0.03, "all methods but RPBE": {"on_each_member's_sign": {"agree": 2, "disagree": 0}, "on_each_pair's_order": {"agree": 1, "disagree": 0}}, "all methods": {"on_each_member's_sign": {"agree": 2, "disagree": 0}, "on_each_pair's_order": {"agree": 1, "disagree": 0}}, "HSE06-D3(BJ) against r²SCAN+rVV10": {"on_each_member's_sign": {"agree": 2, "disagree": 0}, "on_each_pair's_order": {"agree": 1, "disagree": 0}, "mean_difference": 0.085, "mean_absolute_difference_as_percent_of_the_mean_size": 4.6, "mean_absolute_difference_in_changes_between_members_as_percent_of_their_mean_size": 3.6}, "rev-vdW-DF2 against r²SCAN+rVV10": {"on_each_member's_sign": {"agree": 2, "disagree": 0}, "on_each_pair's_order": {"agree": 1, "disagree": 0}, "mean_difference": -0.185, "mean_absolute_difference_as_percent_of_the_mean_size": 10.1, "mean_absolute_difference_in_changes_between_members_as_percent_of_their_mean_size": 10.7}, "ωB97M-V against r²SCAN+rVV10": {"on_each_member's_sign": {"agree": 2, "disagree": 0}, "on_each_pair's_order": {"agree": 1, "disagree": 0}, "mean_difference": 0.09, "mean_absolute_difference_as_percent_of_the_mean_size": 4.9, "mean_absolute_difference_in_changes_between_members_as_percent_of_their_mean_size": 0.0}, "RPBE against r²SCAN+rVV10": {"on_each_member's_sign": {"agree": 2, "disagree": 0}, "on_each_pair's_order": {"agree": 1, "disagree": 0}, "mean_difference": -0.475, "mean_absolute_difference_as_percent_of_the_mean_size": 25.8, "mean_absolute_difference_in_changes_between_members_as_percent_of_their_mean_size": 67.9}}}]}